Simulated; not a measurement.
{"formula": "SrNH", "space_group": "Pnma", "property": "point defect", "of": {"defect": "Li on Sr's site"}, "method": {"name": "DD-RSH-CAM supercell at one k-point, with the atoms held where r²SCAN left them after a search in PBEsol, and corrected for its size", "program": "VASP 6.6.1, with our DFT code for the band gap and the permittivities, and pydefect 0.10.1 for the correction", "known_error": "Four deep acceptors' levels were 0.4 to 1.2 eV deeper than measured."}, "notes": ["Charges from +1 to −1 were calculated, in a supercell of 72 atoms whose images lie 10.2 Å apart. There, at one mean-value k-point, away from Γ, VASP relaxed ten defect structures with PBEsol, and then, with r²SCAN, the best at each charge that the defect held. A relaxation stops, often at its first step in the second functional, once it is predicted to gain under 4 meV more in the first or 8 meV in the second, and that gain is counted. One that runs out of steps may have up to 50 meV left. The size correction (after Kumagai and Oba) uses a static permittivity of 18 to 45 by axis.", "VASP then ran DD-RSH-CAM on four of the defect's structures and on the perfect cell, with the atoms held. Those are the states that were stable in r²SCAN or might become so, and the hybrid hasn't tested any other charge. The valence-band top is the perfect cell's highest level, moved by r²SCAN's step from its k-point to the true top, and the gap of 4.1 eV is DD-RSH-CAM's by our DFT code. DD-RSH-CAM's share of exact exchange falls from 100% at short range to 23% at long range, which is the inverse of the crystal's electronic permittivity, and is half way between at 0.4 Å.", "This Li has no valence electron left to give once the defect's charge is −1, so at +1 the further holes are on the host's atoms. Only the nearest neighbours are listed, so longer bonds may be left out.", "The remaining notes are on the crystal's structure and ground state.", "The gap in r²SCAN is typically 20 to 30% too narrow, by our tests."], "caution": "Some of these results are doubtful; see the notes after them.", "values": {"host_band_gap_eV": 4.11, "stable_charges": [1, -1], "transition_levels": [{"charges": "+1/-1", "above_valence_band_eV": 1.09, "below_conduction_band_eV": 3.02}]}, "structure": {"cell": {"a": 7.535, "b": 3.945, "c": 5.6}, "sites": [["Sr", "4c", 0.1472, 0.25, 0.1918], ["N", "4c", 0.1156, 0.25, 0.7371], ["H", "4c", 0.018, 0.25, 0.6084]], "relaxed_in": "r²SCAN", "starting_structure": "a calculated one from the Materials Project"}, "ground_state": {"method": "r²SCAN", "program": "our DFT code", "energy_above_hull_meV_per_atom": 0, "magnetic_order": "none"}, "notes_on_the_results": {"notes": ["As the Fermi level rises through the gap, the defect's charge goes from +1 to −1. (+1/−1) lies 1.09 eV above the valence-band top and 3.02 eV below the conduction-band bottom. It takes more than one electron at once (negative U), and there the charge 0 lies 0.23 eV higher.", "Counting from the valence-band top, the study from r²SCAN's energies, in HSE06's gap of 3.2 eV, has (+1/−1) at 0.36 eV. That puts (+1/−1) 2.81 eV below HSE06's conduction-band bottom.", "At a charge of −1, it has 3 N at 2.07 to 2.31 Å and 3 H at 2.43 to 2.69 Å, where Sr had 3 H at 2.53 to 2.59 Å and 6 N at 2.56 to 3.06 Å (of which 3 N are now 3.63 to 3.81 Å away and 1 H is now 2.92 Å away), and lies 0.8 Å off the site, and 2 H atoms have moved 0.8 Å towards the defect's site. At a charge of +1, it has 3 N at 2.03 to 2.58 Å and 3 H at 2.20 to 2.72 Å, where Sr had 3 H at 2.53 to 2.59 Å and 6 N at 2.56 to 3.06 Å (of which 3 N are now 3.24 to 3.67 Å away), and lies 0.7 Å off the site, and one N atom has moved 3.2 Å off its site, and two N have formed a bond of 1.26 Å.", "At a charge of +1, DD-RSH-CAM leaves a force of 2.0 eV/Å, net of any in the perfect cell, on an atom, so that state might gain up to some tenths of an eV by relaxing.", "The remaining notes are on the crystal's structure and ground state.", "Learned potentials relaxed some other structures of this formula and put them higher, and DFT didn't calculate them, so one may still be lower."]}, "run_times": {"this_property": ["Our DFT code, r²SCAN DFPT permittivity and Born charges with their ground state (12 atoms, 96 k-points, further k-points of its own for the field's response): 41 s on 4 vCPUs (AMD EPYC).", "Our DFT code, RPA@r²SCAN dielectric matrix at one q-point with its ground state (12 atoms, 4 k-points, 694 empty bands, 150 eV screening cutoff): 10 s on 16 vCPUs (Intel Xeon).", "Our DFT code, DD-RSH-CAM single point (12 atoms, 64 k-points): 19 s on 16 vCPUs (AMD EPYC).", "Our DFT code, DD-RSH-CAM's screened stand-in single point with band energies (12 atoms, 64 k-points, bands at 1 k-point): 63 s on 16 vCPUs (Intel Xeon).", "Our DFT code, r²SCAN single point (12 atoms, 48 k-points): 6 s on 4 vCPUs (Intel Xeon).", "Our DFT code, HSE06 single point with band energies (12 atoms, 64 k-points, bands at 1 k-point): 32 s on 16 vCPUs (AMD EPYC).", "Our DFT code, r²SCAN single point with band energies (12 atoms, 108 k-points, bands at 4 k-points): 8 s on 4 vCPUs (Intel Xeon).", "Our DFT code, r²SCAN DFPT Γ-point phonons, permittivity and Born charges with their ground state (12 atoms, 96 k-points, further k-points of its own for the field's response): 24 s on 16 vCPUs (AMD EPYC).", "pydefect, finite-size charge corrections, 22 runs: 2 to 6 s each on 4 vCPUs, summing to 68 s.", "Its runs, timed or not, include those on the perfect crystal, and the semilocal search for the defect's structures."]}}